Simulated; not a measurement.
{"formula": "Mg3NiO4", "space_group": "Pm-3m", "property": "pair of antisites", "of": {"defect": "Mg and Ni on each other's sites", "charge": 0}, "method": {"name": "r²SCAN+U (U = 2.4 eV on Ni) supercell, relaxed in a fixed cell", "program": "dft", "known_error": "It wasn't checked against measurement; in our tests larger cells changed it by up to 0.52 eV, and may change it by more where the two atoms aren't neighbours or leave their sites."}, "notes": ["Two nearby atoms of unlike elements, from among Mg and Ni, were exchanged in an antiferromagnetic supercell of 96 atoms that repeats every 10.3 Å, and all atoms were relaxed in the fixed cell.", "Only the neutral defect was calculated, though in a crystal with a gap a charged one may cost less.", "The remaining notes are on the crystal's structure and ground state.", "In our tests on oxides of divalent Mn or Ni, the gap in r²SCAN with a U was mostly too narrow, by up to 1.8 eV.", "r²SCAN+U can choose the wrong magnetic order, or give one to a crystal that really has none."], "caution": "Some of these results are doubtful; see the notes after them.", "structure": {"cell": {"a": 4.201}, "sites": [["Mg", "3c", 0, 0.5, 0.5], ["Ni", "1a", 0, 0, 0], ["O", "1b", 0.5, 0.5, 0.5], ["O", "3d", 0.5, 0, 0]], "relaxed_in": "r²SCAN+U (U = 2.4 eV on Ni)", "starting_structure": "a calculated one from the Materials Project"}, "values": {"energy_to_exchange_two_nearby_atoms_eV": 0.14}, "ground_state": {"method": "r²SCAN+U", "program": "dft", "energy_above_hull_meV_per_atom": 0, "magnetic_order": "antiferromagnetic"}, "notes_on_the_results": {"notes": ["The pair is Mg–Ni (2.97 Å), whose exchange takes 0.14 eV.", "The mean distance to the atoms that were nearest to each site goes from 2.10 to 2.11 Å with Ni on Mg's site (6 O) and from 2.10 to 2.09 Å with Mg on Ni's site (6 O).", "The exchanged atoms' moments: Ni +1.7 μB, against +1.6 on its own site. Each is counted in a sphere whose size follows the atom's shortest bond, so part of a change can come from that. The crystal's gap in r²SCAN+U is 3.90 eV, and the swap leaves no level deep in it, and no free electrons or holes.", "With a U, electrons can settle in several states. Those beside the swap weren't fully searched, and no start moved an electron between atoms, so a lower state may have been missed.", "A learned potential (PET-OMat) gave DFT its first guess, and found no other low minimum by pushing the atoms around this pair, leaving aside any in which it goes back."]}, "run_times": {"this_property": ["The learned potential PET-OMat, relaxations of a supercell with an antisite pair (96 atoms, 1 defect position): 26 s on 16 vCPUs (AMD EPYC).", "r²SCAN+U relaxation in a fixed cell, 2 runs (96 atoms, 8 k-points, spin-polarised, 4 steps): 56 to 66 s each on 16 vCPUs (AMD EPYC).", "r²SCAN+U single point, 2 runs (96 atoms, spin-polarised): 44 s (8 k-points) and 2.6 min (3×3×3 k-mesh) on 16 vCPUs (AMD EPYC).", "r²SCAN+U single point, 2 runs (16 atoms, spin-polarised): 7 s (48 k-points) and 21 s (162 k-points) on 4 vCPUs (AMD EPYC 9R45).", "Together these used 94 vCPU-minutes.", "Its runs, timed or not, include those on the perfect crystal."]}}